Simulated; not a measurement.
{"material": "ZrCr₂ on AlGaN₂(0001)", "family": "contacts to nitride semiconductors", "design": {"semiconductor": "AlGaN2", "face": "(0001)", "contact": "ZrCr2"}, "name": "ZrCr₂ on AlGaN₂(0001)", "semiconductor": "AlGaN2", "semiconductor_face": "(0001)", "contact": "ZrCr2", "contact_structure": "relaxed from COD 1524738", "contact_space_group": "Fd-3m", "spin": "none, so any magnetic order is left out", "terminating_element": null, "segregated_element": null, "method": "Periodic cells of alternating semiconductor and contact, each with two interfaces and its own orientation of the contact, which takes the strain. The learned potential PET-MAD chose each cell's endings and arrangement. Our DFT code then relaxed all but the semiconductor's middle in r²SCAN (PAW, 480 eV). A barrier joins r²SCAN's Fermi level to the bulk's HSE06 band edges through the electrostatic potential in that middle, with spin–orbit coupling in the valence edge. It is the named face's, and the interface energy is the mean of that face's and the opposite one's. The interface energy is against the bulk semiconductor and the strained contact, whose strain energy is the learned potential's, at the chemical potentials given, which are in the middle of any range that is left free, and against the pure element for any added atoms. That with no reservoir has each cell at the potentials that favour it least, of those that the two crystals allow with the difference between the two mixed elements held as given. A relaxation has settled once its forces are under 0.12 eV/Å and the next step promises under 0.03 eV, or once they are under 0.35 eV/Å and two steps have gained under 0.03 eV.", "check_against_measurements": {"summary": "This method failed its comparison with measurements on such contacts. Against published electron barriers of 13 contacts on GaN and AlN, it was 1.16 eV off (root mean square), though studies of n-type and p-type layers differ by more than that among themselves. Within one study, the difference between two contacts was 1.00 eV off, which is worse than the 0.42 eV of predicting none. AlGaN₂, BN, most compounds and interface energies are unchecked. That comparison came before the search was made to favour stoichiometric faces, and a rerun of most of its cases was still worse than predicting none. The calculated gaps of GaN and AlN are 3.15 and 5.61 eV, against a measured 3.43 (Liu et al., MRS Proceedings) and 6.02 (Physical Review B 82, 075208, 2010). So these values are this method's, and aren't known to be a real contact's.", "properties": {}}, "notes": ["across this face the ordered alloy is a stack of pure planes, and each face is tried with only three of its four endings, so which parent compound's layer the contact meets, and a surplus of up to a plane, needn't be a preference", "on this polar face the barrier is rough, as the potential's slope in the semiconductor's middle is followed in a straight line to the face", "every interface is clean and at 0 K; the search lets the outer 3 to 4 Å of each crystal mix, which for a reactive metal can take up most or all of the contact, as that may be only 11 Å thick", "the search is short and can miss the lowest arrangement, and the barriers have no image lowering or band bending", "the k-mesh is shifted to leave out the zone's centre, so states at a band's very edge aren't sampled; a negative barrier means that the Fermi level lies in the band, and its size is rough", "VASP supplied the band edges' small steps from the k-mesh to the true extrema, and the spin–orbit shift", "the two mixed elements' chemical potentials differ as the energies of formation of AlN and GaN do, or as nearly as the contact allows", "in choosing the cells, any more or less N than a stoichiometric face has was priced at whichever end of the semiconductor's range of chemical potentials favours it least", "AlGaN₂ is an ordered crystal, which stands for the alloy with equal parts", "the search could add or remove outer atoms, so the element that meets the contact needn't be the one that usually ends this face"], "caution": "Some of these results are doubtful; see the notes after them.", "electron_barrier_eV": 1.15, "hole_barrier_eV": 3.03, "hse06_band_gap_eV": 4.18, "interface_energy_J_per_m2": -0.36, "interface_energy_with_no_reservoir_J_per_m2": 0.25, "values_are": "means over the cells", "cells_without_a_result": 0, "barrier_standard_error_eV": 0.27, "barrier_standard_error_is": "from the 0.27 eV by which such a contact's cells usually scatter", "chemical_potentials_against_the_elements_eV": {"Al": -2.6, "Ga": -0.65, "N": -0.65, "Zr": 0.0, "Cr": 0.0}, "cells": [{"contact_face": "(111)", "contact_strains_percent": [-4.4, -4.4], "area_angstrom2": 60.0, "formula": "Al28Cr37Ga27N62Zr24", "electron_barrier_eV": 1.15, "hole_barrier_eV": 3.03, "interface_energy_J_per_m2": -0.36, "rough_electron_barrier_at_the_opposite_face_eV": 1.48, "k_mesh": [4, 4, 1], "largest_force_eV_per_angstrom": 0.091, "relaxation_settled": true, "thickest_mixed_layer_angstrom": 2.3, "contact_atoms": 61, "contact_atoms_over_3.6_angstrom_from_the_semiconductors": 31, "structure_from_the_learned_potential": {"lattice_angstrom": [[-1.573, 8.172, 0.0], [-6.291, -5.448, 0.0], [1.557, -0.107, 36.153]], "species": ["Cr", "Cr", "Cr", "Cr", "Cr", "Cr", "Cr", "Cr", "Cr", "Zr", "Zr", "Zr", "Cr", "Cr", "Ga", "Cr", "Zr", "Zr", "N", "N", "N", "N", "N", "N", "Zr", "Ga", "Ga", "Ga", "Ga", "Ga", "N", "N", "N", "N", "N", "N", "N", "Al", "Al", "Al", "Al", "Al", "Al", "Al", "N", "N", "N", "N", "N", "N", "N", "Ga", "Ga", "Ga", "Ga", "Ga", "Ga", "Ga", "N", "N", "N", "N", "N", "N", "N", "Al", "Al", "Al", "Al", "Al", "Al", "Al", "N", "N", "N", "N", "N", "N", "N", "Ga", "Ga", "Ga", "Ga", "Ga", "Ga", "Ga", "N", "N", "N", "N", "N", "N", "N", "Al", "Al", "Al", "Al", "Al", "Al", "Al", "N", "N", "N", "N", "N", "N", "N", "Ga", "Ga", "Ga", "Ga", "Ga", "Ga", "Ga", "Al", "Al", "N", "N", "N", "N", "N", "N", "N", "Al", "Al", "Al", "Al", "Al", "N", "N", "N", "N", "N", "Zr", "Zr", "Zr", "Cr", "Zr", "Zr", "Zr", "N", "N", "Cr", "Cr", "Cr", "Cr", "Cr", "Cr", "Cr", "Cr", "Cr", "Zr", "Zr", "Zr", "Cr", "Cr", "Cr", "Zr", "Zr", "Zr", "Cr", "Cr", "Cr", "Cr", "Cr", "Cr", "Cr", "Cr", "Cr", "Zr", "Zr", "Zr", "Cr", "Cr", "Cr", "Zr", "Zr", "Zr"], "cartesian_positions_angstrom": [[-4.8, 4.658, -14.42], [-3.219, 2.814, -14.39], [-2.423, -1.301, -14.386], [-5.606, 2.316, -14.346], [-1.62, 0.946, -14.326], [-0.803, 3.283, -14.338], [-4.781, -1.724, -14.301], [-1.61, 7.31, -14.283], [-6.322, 0.052, -14.258], [-2.434, 5.068, -12.741], [-5.54, -4.028, -12.664], [-3.989, 0.565, -12.646], [-4.481, 3.216, -12.387], [-1.338, -0.184, -12.291], [-1.869, 2.381, -12.3], [-6.126, -1.402, -12.072], [-3.352, -2.082, -11.759], [-6.658, 1.245, -11.454], [-3.908, 4.445, -11.022], [-4.752, 1.95, -10.868], [-6.175, -5.189, -10.684], [-5.053, -2.687, -10.645], [-2.901, -0.241, -10.607], [-1.8, 2.742, -10.361], [-5.52, 3.68, -9.827], [-1.693, 4.624, -9.873], [-5.0, -0.758, -9.883], [-2.784, 7.102, -9.847], [-3.193, 1.57, -9.791], [-6.552, -3.538, -9.747], [-4.731, -0.891, -7.964], [-1.527, -0.928, -7.935], [-4.753, 4.495, -7.924], [-6.246, 1.901, -7.955], [-1.589, 4.54, -7.913], [-3.151, 1.775, -7.876], [-6.292, -3.628, -7.866], [-6.303, 0.085, -7.366], [-3.18, 5.418, -7.338], [-3.127, -0.039, -7.328], [-7.814, 2.704, -7.305], [-4.71, -2.705, -7.305], [-1.59, 2.736, -7.289], [-4.714, 2.688, -7.224], [-4.72, -2.711, -5.436], [-6.295, 0.011, -5.468], [-3.143, -0.016, -5.451], [-4.707, 2.72, -5.377], [-0.002, 0.001, -5.429], [-1.578, 2.727, -5.426], [-3.154, 5.445, -5.452], [-6.291, -3.63, -4.753], [-1.573, 4.551, -4.762], [-4.73, -0.897, -4.758], [-6.297, 1.814, -4.746], [-1.571, -0.916, -4.756], [-3.135, 1.8, -4.741], [-4.719, 4.549, -4.747], [-6.291, -3.632, -2.798], [-1.573, 4.54, -2.798], [-4.718, -0.908, -2.798], [-6.291, 1.816, -2.798], [-1.573, -0.908, -2.798], [-3.145, 1.816, -2.798], [-4.718, 4.54, -2.798], [-4.718, -2.724, -2.226], [-6.291, 0.0, -2.226], [-3.145, 0.0, -2.226], [-4.718, 2.724, -2.226], [0.0, 0.0, -2.226], [-1.573, 2.724, -2.226], [-3.145, 5.448, -2.226], [-4.718, -2.724, -0.334], [-6.291, 0.0, -0.334], [-3.145, 0.0, -0.334], [-4.718, 2.724, -0.334], [0.0, 0.0, -0.334], [-1.573, 2.724, -0.334], [-3.145, 5.448, -0.334], [-6.291, -3.632, 0.334], [-1.573, 4.54, 0.334], [-4.718, -0.908, 0.334], [-6.291, 1.816, 0.334], [-1.573, -0.908, 0.334], [-3.145, 1.816, 0.334], [-4.718, 4.54, 0.334], [-6.291, -3.632, 2.3], [-1.573, 4.54, 2.3], [-4.718, -0.908, 2.3], [-6.291, 1.816, 2.3], [-1.573, -0.908, 2.3], [-3.145, 1.816, 2.3], [-4.718, 4.54, 2.3], [-4.718, -2.724, 2.872], [-6.291, 0.0, 2.872], [-3.145, 0.0, 2.872], [-4.718, 2.724, 2.872], [0.0, 0.0, 2.872], [-1.573, 2.724, 2.872], [-3.145, 5.448, 2.872], [-4.721, -2.749, 4.756], [-6.307, 0.033, 4.778], [-3.145, 0.001, 4.883], [-4.742, 2.73, 4.798], [0.022, 0.005, 4.756], [-1.558, 2.74, 4.788], [-3.146, 5.416, 4.772], [-6.285, -3.649, 5.428], [-1.559, 4.557, 5.434], [-4.79, -0.954, 5.351], [-6.311, 1.834, 5.496], [-1.496, -0.948, 5.352], [-3.148, 1.884, 5.368], [-4.729, 4.548, 5.45], [-3.143, -0.051, 7.31], [-1.516, 2.769, 7.922], [-4.726, -0.951, 7.33], [-6.291, -3.624, 7.369], [-1.554, -0.933, 7.319], [-6.371, 1.863, 7.495], [-3.146, 1.796, 7.456], [-1.52, 4.594, 7.442], [-4.717, 4.538, 7.43], [-6.182, 0.048, 8.004], [-3.144, 5.47, 7.95], [-4.744, -2.742, 8.021], [-0.152, 0.08, 8.121], [-4.775, 2.726, 8.004], [-5.862, -0.124, 9.836], [-3.064, 5.493, 9.805], [-4.814, -2.906, 9.878], [-0.893, 0.434, 9.855], [-4.651, 2.566, 9.845], [-2.793, 1.589, 10.144], [-1.364, 4.456, 10.416], [-4.695, 4.48, 10.742], [-4.791, -1.252, 11.035], [-2.91, 7.052, 11.248], [-6.316, -3.565, 11.347], [-5.593, 1.382, 11.411], [-2.152, 2.872, 11.629], [-3.226, -1.804, 11.944], [-3.56, -0.337, 13.1], [-2.74, 1.792, 13.122], [-1.922, 4.024, 13.18], [-5.899, -0.992, 13.123], [-4.234, -2.79, 13.259], [-6.753, 3.072, 13.29], [-7.491, 0.776, 13.288], [-4.492, 3.572, 13.435], [-1.15, 0.156, 13.558], [-5.104, 1.288, 14.782], [-6.612, -3.17, 14.82], [-3.494, 5.9, 14.733], [-2.459, 0.441, 15.426], [-5.573, 4.044, 15.467], [-7.168, -0.492, 15.411], [-7.671, 2.23, 16.006], [-2.944, 3.145, 15.897], [-4.518, -1.386, 15.889], [-1.361, 1.347, 17.552], [-4.521, 4.966, 17.529], [-6.072, 0.421, 17.546], [-3.711, 0.866, 17.495], [-5.306, -3.648, 17.542], [-2.167, 5.41, 17.517], [-2.164, -0.954, 17.544], [-5.294, 2.677, 17.545], [-6.874, -1.826, 17.517], [-7.662, 2.232, 19.14], [-2.947, 3.141, 19.088], [-4.513, -1.382, 19.122], [-5.033, 1.344, 19.688], [-6.626, -3.207, 19.676], [-3.475, 5.857, 19.636], [-2.43, 0.417, 20.247], [-5.591, 4.056, 20.244], [-7.121, -0.484, 20.222]]}, "structure_relaxed_in_r2scan": {"lattice_angstrom": [[-1.573, 8.172, 0.0], [-6.291, -5.448, 0.0], [1.438, -0.198, 36.166]], "species": ["Cr", "Cr", "Cr", "Cr", "Cr", "Cr", "Cr", "Cr", "Cr", "Zr", "Zr", "Zr", "Cr", "Cr", "Ga", "Cr", "Zr", "Zr", "N", "N", "N", "N", "N", "N", "Zr", "Ga", "Ga", "Ga", "Ga", "Ga", "N", "N", "N", "N", "N", "N", "N", "Al", "Al", "Al", "Al", "Al", "Al", "Al", "N", "N", "N", "N", "N", "N", "N", "Ga", "Ga", "Ga", "Ga", "Ga", "Ga", "Ga", "N", "N", "N", "N", "N", "N", "N", "Al", "Al", "Al", "Al", "Al", "Al", "Al", "N", "N", "N", "N", "N", "N", "N", "Ga", "Ga", "Ga", "Ga", "Ga", "Ga", "Ga", "N", "N", "N", "N", "N", "N", "N", "Al", "Al", "Al", "Al", "Al", "Al", "Al", "N", "N", "N", "N", "N", "N", "N", "Ga", "Ga", "Ga", "Ga", "Ga", "Ga", "Ga", "Al", "Al", "N", "N", "N", "N", "N", "N", "N", "Al", "Al", "Al", "Al", "Al", "N", "N", "N", "N", "N", "Zr", "Zr", "Zr", "Cr", "Zr", "Zr", "Zr", "N", "N", "Cr", "Cr", "Cr", "Cr", "Cr", "Cr", "Cr", "Cr", "Cr", "Zr", "Zr", "Zr", "Cr", "Cr", "Cr", "Zr", "Zr", "Zr", "Cr", "Cr", "Cr", "Cr", "Cr", "Cr", "Cr", "Cr", "Cr", "Zr", "Zr", "Zr", "Cr", "Cr", "Cr", "Zr", "Zr", "Zr"], "cartesian_positions_angstrom": [[-4.694, 4.727, -14.404], [-3.123, 2.897, -14.376], [-2.305, -1.196, -14.394], [-5.519, 2.398, -14.337], [-1.537, 1.059, -14.331], [-0.712, 3.331, -14.373], [-4.652, -1.667, -14.358], [-1.504, 7.388, -14.309], [-6.225, 0.093, -14.251], [-2.336, 5.145, -12.76], [-5.442, -3.943, -12.643], [-3.914, 0.664, -12.618], [-4.402, 3.297, -12.41], [-1.203, -0.139, -12.361], [-1.76, 2.483, -12.249], [-5.991, -1.26, -12.153], [-3.259, -1.996, -11.814], [-6.585, 1.252, -11.282], [-3.741, 4.566, -10.988], [-4.667, 2.029, -10.871], [-6.07, -5.127, -10.702], [-5.003, -2.611, -10.666], [-2.846, -0.21, -10.596], [-1.756, 2.683, -10.303], [-5.391, 3.796, -9.907], [-1.796, 4.6, -9.941], [-4.935, -0.756, -9.883], [-2.732, 7.134, -9.862], [-3.154, 1.558, -9.763], [-6.47, -3.515, -9.736], [-4.724, -0.898, -7.939], [-1.524, -0.91, -7.915], [-4.744, 4.502, -7.889], [-6.255, 1.879, -7.92], [-1.6, 4.541, -7.921], [-3.161, 1.773, -7.839], [-6.29, -3.619, -7.835], [-6.313, 0.069, -7.39], [-3.169, 5.43, -7.348], [-3.127, -0.039, -7.322], [-7.81, 2.709, -7.309], [-4.706, -2.708, -7.303], [-1.594, 2.743, -7.307], [-4.729, 2.688, -7.236], [-4.718, -2.714, -5.417], [-6.296, 0.003, -5.459], [-3.143, -0.018, -5.429], [-4.708, 2.72, -5.368], [-0.001, 0.003, -5.412], [-1.578, 2.726, -5.418], [-3.151, 5.448, -5.44], [-6.292, -3.629, -4.762], [-1.573, 4.548, -4.773], [-4.731, -0.899, -4.765], [-6.296, 1.808, -4.76], [-1.569, -0.916, -4.762], [-3.136, 1.801, -4.752], [-4.715, 4.547, -4.756], [-6.291, -3.632, -2.798], [-1.573, 4.54, -2.798], [-4.718, -0.908, -2.798], [-6.291, 1.816, -2.798], [-1.573, -0.908, -2.798], [-3.145, 1.816, -2.798], [-4.718, 4.54, -2.798], [-4.718, -2.724, -2.226], [-6.291, 0.0, -2.226], [-3.145, 0.0, -2.226], [-4.718, 2.724, -2.226], [0.0, 0.0, -2.226], [-1.573, 2.724, -2.226], [-3.145, 5.448, -2.226], [-4.718, -2.724, -0.334], [-6.291, 0.0, -0.334], [-3.145, 0.0, -0.334], [-4.718, 2.724, -0.334], [0.0, 0.0, -0.334], [-1.573, 2.724, -0.334], [-3.145, 5.448, -0.334], [-6.291, -3.632, 0.334], [-1.573, 4.54, 0.334], [-4.718, -0.908, 0.334], [-6.291, 1.816, 0.334], [-1.573, -0.908, 0.334], [-3.145, 1.816, 0.334], [-4.718, 4.54, 0.334], [-6.291, -3.632, 2.3], [-1.573, 4.54, 2.3], [-4.718, -0.908, 2.3], [-6.291, 1.816, 2.3], [-1.573, -0.908, 2.3], [-3.145, 1.816, 2.3], [-4.718, 4.54, 2.3], [-4.718, -2.724, 2.872], [-6.291, 0.0, 2.872], [-3.145, 0.0, 2.872], [-4.718, 2.724, 2.872], [0.0, 0.0, 2.872], [-1.573, 2.724, 2.872], [-3.145, 5.448, 2.872], [-4.711, -2.733, 4.751], [-6.288, 0.021, 4.767], [-3.143, 0.005, 4.767], [-4.723, 2.712, 4.797], [0.003, 0.0, 4.751], [-1.582, 2.728, 4.776], [-3.146, 5.437, 4.763], [-6.286, -3.637, 5.412], [-1.558, 4.554, 5.423], [-4.725, -0.919, 5.392], [-6.318, 1.832, 5.484], [-1.559, -0.913, 5.398], [-3.145, 1.812, 5.441], [-4.719, 4.536, 5.445], [-3.147, -0.104, 7.849], [-1.514, 2.773, 7.937], [-4.72, -0.936, 7.335], [-6.293, -3.614, 7.335], [-1.571, -0.925, 7.334], [-6.368, 1.865, 7.468], [-3.142, 1.776, 7.486], [-1.526, 4.584, 7.39], [-4.712, 4.534, 7.412], [-6.212, 0.042, 7.991], [-3.125, 5.462, 7.932], [-4.75, -2.736, 7.98], [-0.136, 0.093, 8.093], [-4.77, 2.72, 8.01], [-5.949, -0.089, 9.831], [-3.06, 5.516, 9.787], [-4.822, -2.836, 9.826], [-0.851, 0.514, 9.817], [-4.653, 2.596, 9.855], [-2.801, 1.662, 10.164], [-1.373, 4.523, 10.498], [-4.73, 4.547, 10.679], [-4.8, -1.218, 11.007], [-2.964, 7.134, 11.153], [-6.308, -3.542, 11.355], [-5.537, 1.384, 11.425], [-2.013, 2.839, 11.681], [-3.251, -1.806, 11.924], [-3.542, -0.357, 13.12], [-2.79, 1.87, 13.137], [-1.962, 4.014, 13.238], [-5.861, -0.991, 13.133], [-4.284, -2.761, 13.233], [-6.816, 3.024, 13.275], [-7.523, 0.767, 13.245], [-4.446, 3.605, 13.466], [-1.18, 0.109, 13.528], [-5.122, 1.288, 14.767], [-6.626, -3.19, 14.807], [-3.527, 5.884, 14.768], [-2.466, 0.431, 15.447], [-5.583, 4.026, 15.462], [-7.184, -0.514, 15.409], [-7.695, 2.214, 15.986], [-2.972, 3.132, 15.924], [-4.539, -1.394, 15.905], [-1.383, 1.327, 17.558], [-4.544, 4.948, 17.533], [-6.107, 0.399, 17.544], [-3.759, 0.865, 17.526], [-5.327, -3.67, 17.532], [-2.186, 5.394, 17.523], [-2.194, -0.951, 17.551], [-5.326, 2.655, 17.553], [-6.888, -1.856, 17.526], [-7.684, 2.216, 19.146], [-2.975, 3.127, 19.125], [-4.536, -1.404, 19.138], [-5.066, 1.324, 19.707], [-6.649, -3.229, 19.681], [-3.493, 5.855, 19.636], [-2.456, 0.41, 20.264], [-5.601, 4.031, 20.259], [-7.146, -0.509, 20.226]]}}], "notes_on_the_results": {"notes": ["in cell 1 one or more of the contact's atoms have at least four N neighbours, as in their nitride, which the mixed layer's thickness can miss; the barrier is that of this reacted interface", "in cell 1 the two interfaces together hold much more N than the semiconductor's formula gives, as the search could add and remove atoms; a real contact with less N to draw on could have another barrier", "in its cell the two crystals have mixed, so the interface isn't abrupt: the barrier there is that of the mixed layer found, and not of the contact's own crystal and face, and the interface energy includes the heat of that reaction, as far as this thin cell and short search let it go", "the search could add or remove atoms at the chemical potentials given, as if from a reservoir, and the interface energy includes what that gained; had the two crystals been their only source, with pure elements left over or the alloy's proportions shifted, the same cells would give 0.25 J/m², or less if those elements reacted in turn"]}, "run_times": ["structure search with the learned potential PET-MAD, 2 runs (178 to 181 atoms): 870 to 1,085 s each on 16 vCPUs (AMD EPYC).", "r²SCAN relaxation in our DFT code (178 atoms): 381 s on 16 vCPUs (AMD EPYC).", "r²SCAN single point in our DFT code (178 atoms): 1,441 s on 16 vCPUs (AMD EPYC)."]}